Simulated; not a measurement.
{"formula": "C13H14N2O5S", "space_group": "P-1", "property": "refractive index and optical absorption", "method": {"name": "r²SCAN+rVV10 by independent particles, moved to HSE06's gap, without excitons, local fields, phonons or spin–orbit coupling", "program": "dft", "known_error": "In our tests on three crystals of molecules or rare-gas atoms the refractive index was 6 to 9% too high, partly because their relaxed cells are denser than the measured ones."}, "notes": ["Local fields, which are strong in a molecule or a molecular ion, would lower the index most along its bonds, and can halve the birefringence, though they hardly changed a carbonate's.", "The onsets rest on HSE06's gap, which is too narrow in such crystals, and leave out excitons, which lower a real edge and so take back much of that error, or reverse it. In our two tests, that gap lay 0.3 and 0.4 eV above the measured edge of absorption.", "Coordinates of k are in the reciprocal axes of the conventional cell.", "The remaining notes are on the crystal's structure and ground state.", "In a crystal of molecules, the gap in r²SCAN+rVV10 was typically 35 to 45% narrower than by G₀W₀ in our tests."], "values": {"refractive_index_at_long_wavelengths": 1.83, "electronic_permittivity": 3.35, "refractive_index_at_589_nm": 1.92, "refractive_index_at_589_nm_by_polarisation": {"at 43° from a": 1.67, "at 47° from c": 1.87, "at 41° from b": 2.19}, "birefringence_at_long_wavelengths": 0.394, "birefringence_at_589_nm": 0.516, "abbe_number": 10, "onset_of_direct_absorption_at_1_per_μm_eV": 3.42, "onset_above_band_gap_eV": 0.05, "onset_of_direct_absorption_at_10_per_μm_eV": 3.48, "direct_absorption_at_589_nm_per_μm": 0, "efficiency_of_an_ideal_solar_cell_0.5_μm_thick_by_direct_absorption_percent": 1.6}, "structure": {"cell": {"a": 7.291, "b": 8.841, "c": 11.132, "alpha": 92.5, "beta": 107.89, "gamma": 97.27}, "sites": [["C", "2i", 0.0641, 0.3013, 0.4451], ["C", "2i", 0.1595, 0.7792, 0.1709], ["C", "2i", 0.1714, 0.7098, 0.0614], ["C", "2i", 0.1917, 0.9399, 0.1933], ["C", "2i", 0.1965, 0.0199, 0.3071], ["C", "2i", 0.2158, 0.7994, 0.9695], ["C", "2i", 0.232, 0.0261, 0.0989], ["C", "2i", 0.238, 0.1755, 0.3231], ["C", "2i", 0.2446, 0.9591, 0.9879], ["C", "2i", 0.2604, 0.2632, 0.2213], ["C", "2i", 0.3192, 0.2973, 0.7177], ["C", "2i", 0.3529, 0.3833, 0.8432], ["C", "2i", 0.4203, 0.3046, 0.5263], ["H", "2i", 0.0258, 0.7967, 0.5355], ["H", "2i", -0.0104, 0.3406, 0.3537], ["H", "2i", 0.093, 0.3933, 0.5194], ["H", "2i", 0.1305, 0.7113, 0.2435], ["H", "2i", 0.151, 0.5862, 0.0451], ["H", "2i", 0.1718, 0.956, 0.3831], ["H", "2i", 0.2743, 0.8014, 0.8118], ["H", "2i", 0.2305, 0.4464, 0.8352], ["H", "2i", 0.2989, 1.003, 0.7014], ["H", "2i", 0.2761, 0.0295, 0.9175], ["H", "2i", 0.3544, 0.303, 0.9149], ["H", "2i", 0.3778, 0.8592, 0.6568], ["H", "2i", 0.4857, 0.466, 0.8717], ["H", "2i", 0.4646, 0.5509, 0.3118], ["O", "2i", 0.2067, 0.1764, 0.682], ["O", "2i", 0.2286, 0.7263, 0.8656], ["O", "2i", 0.2594, 0.1821, 0.1135], ["O", "2i", 0.2779, 0.4024, 0.2213], ["O", "2i", 0.3598, 0.9133, 0.7301], ["N", "2i", 0.2476, 0.2579, 0.4385], ["N", "2i", 0.4203, 0.3653, 0.6438], ["S", "2i", 0.3643, 0.7001, 0.4977]], "relaxed_in": "r²SCAN+rVV10", "starting_structure": "a measured one from the Crystallography Open Database"}, "ground_state": {"method": "r²SCAN+rVV10", "program": "dft", "energy_above_hull_meV_per_atom": 199, "magnetic_order": "none"}, "notes_on_the_results": {"notes": ["Every transition is moved up by 0.71 eV, which makes the least direct gap 3.39 eV, as in HSE06. That is also its band gap, to within 0.02 eV.", "The transition across r²SCAN+rVV10's least direct gap, at the zone-boundary point k = (0.5, 0, −0.5), is forbidden or nearly so: its Kane energy 2|p|²/m is under 0.01 eV. The first transition at that point whose mean Kane energy is 1 eV or more lies 0.21 eV higher. But absorption is strong just above that gap, so the transition across the least direct gap doesn't describe the edge.", "Some polarisation reaches 1 per μm at 3.40 eV, and at 3.95 eV all of them do, a spread of 0.55 eV. The first polarisation lies at 39° from b and the last at 45° from c, 82° apart.", "Up to 10 eV, the mean ε₂, smoothed by 0.1 eV, has 5 peaks, of which the lowest in energy and the most prominent are 6.5 at 3.6 eV, 1.9 at 4.6 eV, 3.4 at 5.7 eV and 1.4 at 7.4 eV.", "The remaining notes are on the crystal's structure and ground state.", "Its volume ends 7% smaller than in the measured structure from which it began. The calculation leaves out thermal and zero-point expansion."]}, "run_times": {"this_property": ["HSE06 single point with band energies (70 atoms, 18 k-points, bands at 7 k-points): 1.8 min on 32 vCPUs (Intel Xeon).", "r²SCAN+rVV10 single point with independent-particle optics (70 atoms, 32 k-points, 278 bands, k·p interpolation between the k-points): 93 s on 16 vCPUs (Intel Xeon).", "r²SCAN+rVV10 single point with independent-particle optics (70 atoms, 32 k-points, 1 k-point for the optics, 97 empty bands): 72 s on 16 vCPUs (Intel Xeon).", "Together these used 1.7 vCPU-hours."]}}